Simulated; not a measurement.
{"title": "On MnCl₂(10-14), one Mn atom takes 1 NMe₃", "sort": "ligand addition", "process": "A model of a step in thermal atomic layer etching. Materials and reagents are varied systematically, so this pair needn't be a known or workable etch.", "surface": "MnCl₂(10-14). The reacting atom is one of the top Mn atoms, chosen for its low coordination. It starts with 5 Cl as neighbours, of which no Cl is terminal.", "notation": "Each energy is that of its equation's right side less the left, so it's negative where energy is released. What isn't in square brackets is a gas. NMe₃ is trimethylamine.", "series": [{"series": "On chlorides, heavier halides and chlorinated surfaces, a metal atom takes 1 NMe₃", "what_changes": "the surface", "here": "MnCl₂(10-14)"}, {"series": "On the (10-14) face of a dichloride of the CdCl₂ type, a metal atom takes 1 NMe₃", "what_changes": "the compound", "here": "MnCl₂"}, {"series": "On MnCl₂(10-14), one Mn atom takes 1 of a neutral base", "what_changes": "the ligand", "here": "NMe₃"}, {"series": "On MnCl₂(10-14), one Mn atom takes one NMe₃ after another", "what_changes": "their number", "here": 1}], "method": {"slab": "The slab was cut from the crystal, at r²SCAN+rVV10's lattice, as a stoichiometric and nonpolar one whose ending the learned potential PET-MAD chose. Both its sides were relaxed in r²SCAN+rVV10 before its lowest atoms were held. Its ions start in high spin, all parallel. The searches for lower electronic states keep that order, and no Hubbard U is used. For this record DFT relaxed all but the 18 held atoms of the slab's 72 (Mn₂₄Cl₄₈), in a periodic cell of 13.15 by 13.15 Å at 66° (1.58 nm²) that is 27.5 Å high.", "dft": "Plane-wave PAW DFT in our DFT code, with a cutoff of 570 eV (around which the plane waves fade out), the Γ point alone, Gaussian smearing of 0.02 eV and a dipole correction. Each gas is one molecule in a box, at the same cutoff. Structures were converged on r²SCAN+rVV10's own forces, to 0.03 eV/Å unless a doubt says otherwise, by our optimiser, in which a learned potential only chooses the next point. Each energy is then a single point with a search for lower electronic states, magnetic ones included. The values in HSE06-D3(BJ), rev-vdW-DF2, RPBE and ωB97M-V are such single points on r²SCAN+rVV10's structures, and not those methods' own minima or saddles. RPBE has no dispersion term, so can put a state that dispersion binds, as it does a large adsorbed molecule, far too high.", "search": "Each changed surface was searched with the potential PET-MAD-S 1.6, learned from r²SCAN without spin, with D3(BJ) added, in 144 to 480 relaxations from random starts, short hot dynamics, ligands placed anew and hops of anions. That potential was shown Mg in place of Mn. The lowest forms were then annealed and ranked again by a second learned potential, for further starts. Only forms in which every ligand is whole and bonded to the reacting atom, and no other metal atom has moved by over 1.6 Å, were counted. Those counts include a deeper search, from new starts and with more moves of anions, for the surface without its Mn atom and 2 Cl. The vacancy was also searched without the limit on moves, which gained 0.1 eV at most. Molecules' shapes and spins were searched with the learned potential OrbMol-v2. DFT relaxed the lowest one or few of each, and its own lowest is given. A lower form may exist.", "crystal": "The bulk crystal is MnCl₂ in the space group R-3m, relaxed in r²SCAN+rVV10, with a 7×7×7 mesh of k-points. It starts as a ferromagnet, and its largest moment in μB ends at 4.6 in HSE06-D3(BJ), 4.6 in RPBE, 4.5 in rev-vdW-DF2, 4.6 in r²SCAN+rVV10 and 4.6 in ωB97M-V."}, "known_errors": ["This sort of step hasn't been checked against measurements on surfaces.", "A search with twice the effort and another seed led DFT to a form of one of the changed surfaces over 0.1 eV lower in 11 of 46 repeated cases (by up to 1.33 eV). Those repeats were made without any deeper search. On halides, slabs with 1.5 to 2.1 times the atoms changed 12 cases' energies by 0.076 eV on average (2.1% of their mean size), and by at most 0.22. VASP, on the same structures and where it found the same total moments, changed 26 cases' energies by 0.035 eV on average (1.3% of their mean size), and by at most 0.18. A finer k-mesh changed 24 cases' energies by 0.007 eV on average (0.2% of their mean size), and by at most 0.08.", "With two or more ligands on the atom, one search alone can miss a far lower form. ", "Molecules and crystals passed our check of the changes between like cases, against measured or tabulated enthalpies, which include the vibrations that these energies lack. r²SCAN+rVV10's mean errors, with their shares of the enthalpies' mean size, were 0.17 eV (5%) for 19 sublimations of halides, 0.10 eV (9%) for 13 gaseous dimers and adducts, 0.31 eV (33%) for 9 gas reactions that each exchange two to four F for Cl (half of it from InF₃ alone) and 0.33 eV (35%) for 4 reactions that form gaseous acetylacetonates. In the first two groups its values mostly lie above the enthalpies. On r²SCAN+rVV10's structures the four shares were 4, 8, 50 and 52% in HSE06-D3(BJ); 11, 10, 39 and 46% in rev-vdW-DF2; 43, 42, 41 and 53% in RPBE; 4, 5, 35 and 24% in ωB97M-V.", "Energies are electronic ones, extrapolated to no smearing, with no zero-point, thermal or entropy terms and no spin–orbit coupling. They hold for this slab and coverage, and the slab's size wasn't varied for this case.", "These are differences between minima. No barrier was calculated, nor any decomposition of the ligands, and each gas is the one written molecule, though some would condense or form larger ones."], "values": [{"quantity": "energy to take up the last ligand", "definition": "[the starting surface] + NMe₃ → [the surface with 1 NMe₃ on its Mn atom]", "eV": {"r²SCAN+rVV10": -1.15, "HSE06-D3(BJ)": -1.12, "rev-vdW-DF2": -1.04, "RPBE": -0.31, "ωB97M-V": -1.23}, "agreement": "The 4 methods with dispersion agree on the sign, and span 0.19 eV, or 17% of r²SCAN+rVV10's value. RPBE, without dispersion, has the same sign as r²SCAN+rVV10."}, {"quantity": "energy for the atom to leave with its ligands", "definition": "[the surface with 1 NMe₃ on its Mn atom] → [the surface without its Mn atom and 2 Cl] + MnCl₂(NMe₃)", "eV": {"r²SCAN+rVV10": 2.75, "HSE06-D3(BJ)": 2.96, "rev-vdW-DF2": 2.26, "RPBE": 0.67, "ωB97M-V": 3.06}, "agreement": "The 4 methods with dispersion agree on the sign, and span 0.80 eV, or 29% of r²SCAN+rVV10's value. RPBE, without dispersion, has the same sign as r²SCAN+rVV10."}, {"quantity": "energy for the atom to leave as its plain halide", "definition": "[the starting surface] → [the surface without its Mn atom and 2 Cl] + MnCl₂", "eV": {"r²SCAN+rVV10": 2.81, "HSE06-D3(BJ)": 3.01, "rev-vdW-DF2": 2.31, "RPBE": 1.07, "ωB97M-V": 3.09}, "agreement": "The 4 methods with dispersion agree on the sign, and span 0.78 eV, or 28% of r²SCAN+rVV10's value. RPBE, without dispersion, has the same sign as r²SCAN+rVV10."}, {"quantity": "energy of the whole removal from this site", "definition": "[the starting surface] + NMe₃ → [the surface without its Mn atom and 2 Cl] + MnCl₂(NMe₃)", "eV": {"r²SCAN+rVV10": 1.6, "HSE06-D3(BJ)": 1.84, "rev-vdW-DF2": 1.23, "RPBE": 0.36, "ωB97M-V": 1.84}, "agreement": "The 4 methods with dispersion agree on the sign, and span 0.61 eV, or 38% of r²SCAN+rVV10's value. RPBE, without dispersion, has the same sign as r²SCAN+rVV10."}, {"quantity": "energy of the whole removal from the bulk crystal", "definition": "[one Mn atom's share of the bulk crystal] + NMe₃ → MnCl₂(NMe₃)", "eV": {"r²SCAN+rVV10": 1.08, "HSE06-D3(BJ)": 1.24, "rev-vdW-DF2": 0.82, "RPBE": 0.16, "ωB97M-V": 1.22}, "agreement": "The 4 methods with dispersion agree on the sign, and span 0.42 eV, or 39% of r²SCAN+rVV10's value. RPBE, without dispersion, has the same sign as r²SCAN+rVV10."}], "states": {"about": "All of these are r²SCAN+rVV10's, unless a key names another method. An atom's number is its place in the cell, and a bonded neighbour is any atom within about 1.3 times the sum of the covalent radii. Atoms' moments are Hirshfeld's. A slab's gap and edges are those of the whole thin slab at its k-points, surface states and underside included, so they aren't the material's own. Where a molecule has no bound empty level, its LUMO is a state of its box. The dipole is the whole cell's, and is positive where its positive end is on top. Numbers differ from state to state. Positions are those of the reacting atom, its ligands and their bonded neighbours, or of the atoms around a vacancy, with the vacuum along +z.", "each": [{"state": "the starting surface", "formula": "Mn₂₄Cl₄₈", "bonded_neighbours_Å": {"Mn10": "Cl62 2.41, Cl61 2.41, Cl28 2.46, Cl59 2.59, Cl60 2.59"}, "bonds_that_tie_it_to_the_surface_Å": {"Mn10": [2.41, 2.41, 2.46, 2.59, 2.59]}, "bader_charges_e": {"Mn10": 1.41}, "moments_muB": {"cell": 120.0, "Mn10": 4.63, "sizes on the other Mn": "4.61 to 4.63"}, "gap_eV": {"r²SCAN+rVV10": 2.5, "HSE06-D3(BJ)": 4.2}, "band_edges_from_the_vacuum_eV": {"r²SCAN+rVV10": {"highest_filled": -6.2, "lowest_empty": -3.71}, "HSE06-D3(BJ)": {"highest_filled": -7.09, "lowest_empty": -2.89}}, "dipole_e_Å": 0.0, "positions_Å": "Mn10 12.88 0.41 13.81; Cl28 13.06 0.14 11.37; Cl59 15.41 -0.12 13.95; Cl60 12.34 -2.12 13.95; Cl61 13.61 2.65 14.31; Cl62 10.54 0.65 14.31"}, {"state": "the surface with 1 NMe₃ on its Mn atom", "formula": "Mn₂₄C₃H₉NCl₄₈", "bonded_neighbours_Å": {"Mn10": "N73 2.29, Cl62 2.48, Cl61 2.48, Cl60 2.63, Cl59 2.64, Cl28 2.68"}, "bonds_that_tie_it_to_the_surface_Å": {"Mn10": [2.48, 2.48, 2.63, 2.64, 2.68]}, "ligands'_bonds_to_metal_atoms_Å": ["NMe₃: N73–Mn10 2.29"], "rise_from_its_starting_place_Å": 0.48, "bader_charges_e": {"Mn10": 1.43, "N73": -1.08, "sum over the ligands": 0.08}, "moments_muB": {"cell": 120.0, "Mn10": 4.62, "sizes on the other Mn": "4.60 to 4.63"}, "gap_eV": {"r²SCAN+rVV10": 2.51, "HSE06-D3(BJ)": 4.21}, "band_edges_from_the_vacuum_eV": {"r²SCAN+rVV10": {"highest_filled": -5.46, "lowest_empty": -2.96}, "HSE06-D3(BJ)": {"highest_filled": -6.36, "lowest_empty": -2.15}}, "dipole_e_Å": 0.65, "positions_Å": "Mn10 13.02 0.19 14.29; Cl28 13.08 0.11 11.61; Cl59 15.62 -0.10 13.95; Cl60 12.25 -2.30 13.95; Cl61 13.63 2.60 14.29; Cl62 10.57 0.60 14.29; N73 13.37 -0.34 16.49; C74 14.06 0.78 17.15; C75 12.06 -0.53 17.15; C76 14.17 -1.56 16.68; H77 13.48 1.70 17.04; H78 15.04 0.93 16.69; H79 14.20 0.56 18.22; H80 11.45 0.36 17.04; H81 12.21 -0.75 18.21; H82 11.54 -1.37 16.68; H83 13.67 -2.41 16.21; H84 14.30 -1.76 17.75; H85 15.15 -1.44 16.22"}, {"state": "NMe₃", "formula": "C₃H₉N", "bader_charges_e": {"N1": -1.03}}, {"state": "the surface without its Mn atom and 2 Cl", "formula": "Mn₂₃Cl₄₆", "bonded_neighbours_Å": {"Cl27": "Mn22 2.41, Mn23 2.41", "Cl58": "Mn21 2.30, Mn22 2.53", "Cl59": "Mn14 2.30, Mn23 2.53", "Mn22": "Cl27 2.41, Cl58 2.53, Cl52 2.53, Cl57 2.61, Cl48 2.61, Cl46 2.66", "Mn23": "Cl27 2.41, Cl59 2.53, Cl52 2.53, Cl44 2.61, Cl55 2.61, Cl50 2.66", "Mn21": "Cl58 2.30, Cl63 2.35, Cl57 2.43, Cl56 2.44", "Mn14": "Cl59 2.30, Cl60 2.35, Cl44 2.43, Cl45 2.44"}, "moments_muB": {"cell": 115.0, "sizes on the other Mn": "4.60 to 4.63"}, "gap_eV": {"r²SCAN+rVV10": 2.47, "HSE06-D3(BJ)": 4.17}, "dipole_e_Å": 0.17, "positions_Å": "Mn14 9.83 -2.12 13.86; Mn21 16.43 2.19 13.86; Mn22 15.44 -0.28 11.58; Mn23 12.49 -2.21 11.58; Cl27 13.07 0.13 11.41; Cl58 15.49 0.10 14.08; Cl59 12.12 -2.10 14.08"}, {"state": "MnCl₂(NMe₃)", "formula": "MnC₃H₉NCl₂", "bonded_neighbours_Å": {"Mn1": "Cl3 2.21, Cl2 2.22, N4 2.21"}, "bader_charges_e": {"Mn1": 1.33, "Cl2": -0.71, "Cl3": -0.71, "N4": -1.1}, "moments_muB": {"molecule": 5.0, "Mn1": 4.62, "Cl2": 0.13, "Cl3": 0.13}, "homo_lumo_gap_eV": {"r²SCAN+rVV10": 3.1, "HSE06-D3(BJ)": 4.68}, "positions_Å": "Mn1 7.72 8.33 9.15; Cl2 8.12 6.29 9.94; Cl3 6.49 10.16 9.11; N4 9.41 8.64 7.75; C5 9.37 7.56 6.75; C6 9.35 9.95 7.09; C7 10.66 8.53 8.54; H8 8.45 7.63 6.17; H9 9.40 6.59 7.25; H10 10.23 7.64 6.06; H11 8.43 10.03 6.52; H12 10.21 10.07 6.41; H13 9.36 10.74 7.83; H14 10.68 9.32 9.29; H15 11.53 8.63 7.89; H16 10.68 7.56 9.04"}, {"state": "MnCl₂", "formula": "MnCl₂", "bonded_neighbours_Å": {"Mn1": "Cl2 2.16, Cl3 2.16"}, "bader_charges_e": {"Mn1": 1.31, "Cl3": -0.66}, "moments_muB": {"molecule": 5.0, "Mn1": 4.75, "Cl2": 0.13, "Cl3": 0.13}}]}, "run_times": ["r²SCAN+rVV10 relaxation in our DFT code, with the learned potential PET-MAD choosing the steps, 4 runs (69 to 85 atoms): 179 to 375 s each on 16 vCPUs (AMD EPYC, Intel Xeon).", "r²SCAN+rVV10 single point in our DFT code, with a search for lower electronic states, 4 runs (69 to 85 atoms): 123 to 320 s each on 16 vCPUs (AMD EPYC, Intel Xeon).", "search for low forms with the learned potential PET-MAD and D3(BJ), 5 runs (69 to 85 atoms): 569 to 1,474 s each on 16 vCPUs (AMD EPYC, Intel Xeon).", "search for low forms with the learned potential PET-MAD and D3(BJ) (72 atoms): 858 s on 32 vCPUs (AMD EPYC).", "rev-vdW-DF2 single point in our DFT code, with a search for lower electronic states, 4 runs (69 to 85 atoms): 45 to 116 s each on 16 vCPUs (AMD EPYC, Intel Xeon 6975P-C).", "RPBE single point in our DFT code, with a search for lower electronic states, 4 runs (69 to 85 atoms): 33 to 142 s each on 16 vCPUs (AMD EPYC, AMD EPYC 9755).", "HSE06-D3(BJ) single point in our DFT code, with a search for lower electronic states, 3 runs (69 to 72 atoms): 20 to 24 s each on one H200.", "ωB97M-V single point in our DFT code, with a search for lower electronic states, 2 runs (69 to 72 atoms): 53 to 66 s each on one H200.", "anneals by molecular dynamics, and relaxations with a learned potential, and not DFT, 3 runs (69 to 85 atoms): 53 to 120 s each on one shared H100.", "HSE06-D3(BJ) single point in our DFT code, with a search for lower electronic states (85 atoms): 2,312 s on 16 vCPUs (Intel Xeon).", "a run of our DFT code that needed more memory (85 atoms): 1,262 s on 16 vCPUs (AMD EPYC 9755).", "ωB97M-V single point in our DFT code, with a search for lower electronic states, 2 runs (69 to 85 atoms): 72 to 93 s each on one H100.", "search for a molecule's low forms with the learned potential OrbMol-v2, 3 runs (3 to 16 atoms): 15 to 50 s each on 8 vCPUs (AMD EPYC, Intel Xeon).", "r²SCAN+rVV10 relaxation of a molecule in our DFT code, with the learned potential OrbMol-v2 choosing the steps, 3 runs (3 to 16 atoms): 27 to 295 s each on 16 vCPUs (AMD EPYC, Intel Xeon).", "r²SCAN+rVV10 single point of a molecule in our DFT code, with a search for lower electronic states, 2 runs (3 to 13 atoms): 40 to 61 s each on 8 vCPUs (AMD EPYC).", "rev-vdW-DF2 single point of a molecule in our DFT code, with a search for lower electronic states, 2 runs (3 to 13 atoms): 22 to 35 s each on 8 vCPUs (AMD EPYC).", "RPBE single point of a molecule in our DFT code, with a search for lower electronic states, 2 runs (3 to 13 atoms): 11 to 20 s each on 8 vCPUs (AMD EPYC).", "HSE06-D3(BJ) single point of a molecule in our DFT code, with a search for lower electronic states (13 atoms): 30 s on 8 vCPUs (AMD EPYC).", "ωB97M-V single point of a molecule in our DFT code, with a search for lower electronic states (13 atoms): 89 s on 8 vCPUs (AMD EPYC).", "r²SCAN+rVV10 single point of a molecule in our DFT code, with a search for lower electronic states (16 atoms): 86 s on 16 vCPUs (AMD EPYC).", "rev-vdW-DF2 single point of a molecule in our DFT code, with a search for lower electronic states (16 atoms): 53 s on 16 vCPUs (AMD EPYC 9755).", "RPBE single point of a molecule in our DFT code, with a search for lower electronic states (16 atoms): 27 s on 16 vCPUs (Intel Xeon 6975P-C).", "HSE06-D3(BJ) single point of a molecule in our DFT code, with a search for lower electronic states (16 atoms): 62 s on 16 vCPUs (AMD EPYC).", "ωB97M-V single point of a molecule in our DFT code, with a search for lower electronic states (16 atoms): 265 s on 16 vCPUs (AMD EPYC).", "HSE06-D3(BJ) single point of a molecule in our DFT code, with a search for lower electronic states (3 atoms): 15 s on one H200.", "ωB97M-V single point of a molecule in our DFT code, with a search for lower electronic states (3 atoms): 23 s on one H200.", "r²SCAN+rVV10 single point of the bulk crystal in our DFT code, with a search for lower electronic states (3 atoms): 7 s on 16 vCPUs (AMD EPYC).", "rev-vdW-DF2 single point of the bulk crystal in our DFT code, with a search for lower electronic states (3 atoms): 6 s on 16 vCPUs (AMD EPYC).", "RPBE single point of the bulk crystal in our DFT code, with a search for lower electronic states (3 atoms): 6 s on 16 vCPUs (AMD EPYC).", "HSE06-D3(BJ) single point of the bulk crystal in our DFT code, with a search for lower electronic states (3 atoms): 14 s on one H100.", "ωB97M-V single point of the bulk crystal in our DFT code, with a search for lower electronic states (3 atoms): 23 s on one H200."]}